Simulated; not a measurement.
{"formula": "Nb4Au", "space_group": "Fmmm", "property": "optical response and colour of a metal", "method": {"name": "r²SCAN", "program": "dft", "known_error": "In our tests on 21 metals, its reflectance near 633 nm missed the measured one by 4 percentage points in the median, but by 19 to 28 in copper, TiN and AuAl₂, and in an earlier test by 38 in VN."}, "notes": ["The spectrum is that of independent particles, without local fields or spin–orbit coupling. The free electrons' damping isn't calculated, but taken as 0.1 eV. The transitions between bands are smeared by 0.1 eV, and their lifetimes, which would smooth peaks and dips, are left out.", "A reflectance is a flat surface's at normal incidence, and the colour is that of its mirror reflection in daylight. They and ε are means over polarisations. The film is free-standing and has that mean ε, and the sunlight is AM1.5G. The sphere is far smaller than the wavelength, and a value for a range is a mean over photon energy.", "r²SCAN puts the filled d bands of Au too high, so any transitions from them begin too low, in a true metal by some tenths of an eV.", "The lowest plasmon is taken as the first energy at which ε₁ rises through zero with an ε₂ under 2, or under 5 if that zero is sharp. The strongest peak of energy loss can lie far higher. Over 8 eV ε₁ often grazes zero, so the plasmon can be many eV wide, and another zero could have counted. Its energy hasn't been tested against measurement."], "values": {"unscreened_plasma_energy_of_free_electrons_eV": 5.69, "least_unscreened_plasma_energy_over_polarisations_eV": 3.88, "polarisation_of_plasmon_and_onset": "along a", "lowest_plasmon_eV": 10.75, "interband_onset_eV": null, "reflectance_percent": {"450 nm": 56, "550 nm": 58, "633 nm": 64, "650 nm": 65}, "permittivity_at_633_nm": {"ε1": -9.0, "ε2": 22}, "interband_ε2": {"0.5 eV": 109, "0.75 eV": 70, "1 eV": 52, "1.25 eV": 41, "1.5 eV": 36, "2 eV": 21, "3 eV": 18, "5 eV": 13}, "plasmonic_quality_−ε1/ε2_at_633_nm": 0.42, "colour_CIELAB": {"L*": 81, "a*": 3, "b*": 2, "C*": 4}, "sunlight_absorbed_by_an_opaque_piece_percent": 32, "daylight_through_a_10_nm_film_percent": 20, "width_of_hyperbolic_range_eV": 0.0, "absorption_of_a_small_sphere_in_water_um2_per_um3": {"400 to 700 nm": 13, "700 to 1350 nm": 3.3}, "mean_interband_ε2_from_800_to_2500_nm": 57}, "structure": {"cell": {"a": 3.437, "b": 4.411, "c": 23.448}, "sites": [["Nb", "8i", 0, 0, 0.199], ["Nb", "8i", 0, 0, 0.4011], ["Au", "4a", 0, 0, 0]], "relaxed_in": "r²SCAN", "starting_structure": "a calculated one, made by putting other elements into a structure from the Materials Project or the Crystallography Open Database and relaxing it with the learned potential PET-OMat"}, "ground_state": {"method": "r²SCAN", "program": "dft", "energy_above_hull_meV_per_atom": 35, "magnetic_order": "none"}, "notes_on_the_results": {"notes": ["The free electrons' plasma energy is 5.69 eV (6.8 along a, 6.0 along b and 3.9 along c). The plasmon is given for light polarised along a, where the crystal conducts best. That polarisation's ε₁ first rises through zero at 3.45 eV, but with an ε₂ of 15 that is too damped to count as a plasmon. The lowest zero that is sharp, or has little loss, is the plasmon at 10.75 eV.", "For light polarised along a, the ε₂ of the transitions between bands is already over 1 at 0.3 eV, the lowest energy that is looked at, so no onset is given. A clear window, in which it stays under 1 just above the plasmon, is looked for only where the plasmon lies under 5 eV.", "At 633 nm, depending on the polarisation, it reflects 66% along a, 62% along b and 65% along c, a contrast of 4 points.", "The absorption of a small sphere of it in water has no strong, clear peak between 0.5 and 5 eV, but rises to 40 μm² per μm³ by 5 eV. The sphere's plasmon needs ε₁ near −3.5 and a small ε₂.", "From 4.01 eV to 4.39 eV, ε₁ is negative for one polarisation and positive for another, and that is the widest of several such stretches. But to count as hyperbolic it has to be larger in size than ε₂ in both, and no such range is 0.05 eV wide. Within that stretch it comes nearest at 4.16 eV, where ε is −0.84 + 18i along a, −1.9 + 16i along b and 1.5 + 13i along c."]}, "run_times": {"this_property": ["r²SCAN single point with independent-particle optics (5 atoms, 693 k-points, 84 bands, k·p interpolation between the k-points): 93 s on 4 vCPUs (AMD EPYC)."]}}